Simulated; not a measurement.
{"series": "Core levels of the products of the adsorption of the chlorosilanes on bare Cu₂O(111)", "what_changes": "the number of Cl", "about": "These values are gathered from the members' own records, and the series may have further members that aren't given here. A pair of members is compared in the methods that have both. The methods disagree on it if two put it in opposite orders, each by more than any stated margin, and it's otherwise too close to tell if one is within that margin. Signs are counted likewise. A percentage is null where the mean size is within the margin. Agreement between methods doesn't show that they're right.", "quantities": [{"quantity": "Si 2p3/2 binding energy from the clean face's vacuum level, in eV", "methods_and_checks": ["Plane-wave PAW DFT in VASP 6.6.1, as the difference of total energies with and without a core hole, corrected on a surface for the hole's periodic images. Each functional takes the same structure, which r²SCAN+rVV10 in our DFT code relaxed, mostly from a learned potential's proposal. Each element's binding energies are tied to one measured line, so the functionals' agreement on their size shows little, and it's their changes between members that test them. The runs have a frozen core, and on our test molecules r²SCAN's 2p shifts of Al, Si, P and S were on average 6 to 7% larger than all-electron PySCF's, by up to 0.6 eV, and some metals' were off by as large a share or more. A small shift whose initial- and final-state parts nearly cancel can be off by a larger one. A member with unlike atoms of an element gives the sort that its note names. Unless the quantity names an element, that atom can be of another element from one member to the next, as the one that binds comes first. Outside metals each face has its own zero, its vacuum level, so a change of binding energy between faces includes that of their potentials, and spectra wouldn't show it as it stands. Members can differ in their site and coverage, and their own records have the known errors."], "members": [{"member": "SiH4", "note": "2p3/2 of Si in SiH3, bonded to 3 H, and to O and Cu of the surface; its own record has a doubt; its sort is unchecked against measurements", "r²SCAN": 106.36, "HSE06": 106.53, "PBEsol": 106.27}, {"member": "SiH2Cl2", "note": "2p3/2 of Si in ClH2Si, bonded to 2 H and Cl, and to O of the surface; its own record has a doubt; its sort is unchecked against measurements. Its energy was slow to settle, probably as electrons drifted into a level that the hole pulls down, so every functional's value may include some or all of that transfer.", "r²SCAN": 107.38, "HSE06": 107.55, "PBEsol": 107.22}, {"member": "SiHCl3", "note": "2p3/2 of Si in Cl2HSi, bonded to H and 2 Cl, and to O of the surface; its own record has a doubt; its sort is unchecked against measurements. Its energy was slow to settle, probably as electrons drifted into a level that the hole pulls down, so every functional's value may include some or all of that transfer.", "r²SCAN": 108.08, "HSE06": 108.28, "PBEsol": 107.88}, {"member": "SiCl4", "note": "2p3/2 of Si in Cl3Si, bonded to 3 Cl, and to O of the surface; its own record has a doubt; its sort is unchecked against measurements. Its energy was slow to settle, probably as electrons drifted into a level that the hole pulls down, so every functional's value may include some or all of that transfer.", "r²SCAN": 108.64, "HSE06": 108.86, "PBEsol": 108.4}], "agreement": {"margin": 0.1, "all methods": {"on_each_member's_sign": {"agree": 4, "disagree": 0}, "on_each_pair's_order": {"agree": 6, "disagree": 0}}, "HSE06 against r²SCAN": {"on_each_member's_sign": {"agree": 4, "disagree": 0}, "on_each_pair's_order": {"agree": 6, "disagree": 0}, "mean_difference": 0.19, "mean_absolute_difference_as_percent_of_the_mean_size": 0.2, "mean_absolute_difference_in_changes_between_members_as_percent_of_their_mean_size": 2.4}, "PBEsol against r²SCAN": {"on_each_member's_sign": {"agree": 4, "disagree": 0}, "on_each_pair's_order": {"agree": 6, "disagree": 0}, "mean_difference": -0.172, "mean_absolute_difference_as_percent_of_the_mean_size": 0.2, "mean_absolute_difference_in_changes_between_members_as_percent_of_their_mean_size": 6.5}}}, {"quantity": "shift of the named atom's line from the free molecule's, in eV", "methods_and_checks": ["Plane-wave PAW DFT in VASP 6.6.1, as the difference of total energies with and without a core hole, corrected on a surface for the hole's periodic images. Each functional takes the same structure, which r²SCAN+rVV10 in our DFT code relaxed, mostly from a learned potential's proposal. Each element's binding energies are tied to one measured line, so the functionals' agreement on their size shows little, and it's their changes between members that test them. The runs have a frozen core, and on our test molecules r²SCAN's 2p shifts of Al, Si, P and S were on average 6 to 7% larger than all-electron PySCF's, by up to 0.6 eV, and some metals' were off by as large a share or more. A small shift whose initial- and final-state parts nearly cancel can be off by a larger one. A member with unlike atoms of an element gives the sort that its note names. Unless the quantity names an element, that atom can be of another element from one member to the next, as the one that binds comes first. Outside metals each face has its own zero, its vacuum level, so a change of binding energy between faces includes that of their potentials, and spectra wouldn't show it as it stands. Members can differ in their site and coverage, and their own records have the known errors."], "members": [{"member": "SiH4", "note": "2p3/2 of Si in SiH3, bonded to 3 H, and to O and Cu of the surface; counted from free SiH4's Si bonded to 4 H; its own record has a doubt; its sort is unchecked against measurements", "r²SCAN": -0.74, "HSE06": -0.57, "PBEsol": -0.83}, {"member": "SiH2Cl2", "note": "2p3/2 of Si in ClH2Si, bonded to 2 H and Cl, and to O of the surface; counted from free SiH2Cl2's Si bonded to 2 H and 2 Cl; its own record has a doubt; its sort is unchecked against measurements. Its energy was slow to settle, probably as electrons drifted into a level that the hole pulls down, so every functional's value may include some or all of that transfer.", "r²SCAN": -1.46, "HSE06": -1.34, "PBEsol": -1.52}, {"member": "SiHCl3", "note": "2p3/2 of Si in Cl2HSi, bonded to H and 2 Cl, and to O of the surface; counted from free SiHCl3's Si bonded to H and 3 Cl; its own record has a doubt; its sort is unchecked against measurements. Its energy was slow to settle, probably as electrons drifted into a level that the hole pulls down, so every functional's value may include some or all of that transfer.", "r²SCAN": -1.46, "HSE06": -1.33, "PBEsol": -1.5}, {"member": "SiCl4", "note": "2p3/2 of Si in Cl3Si, bonded to 3 Cl, and to O of the surface; counted from free SiCl4's Si bonded to 4 Cl; its own record has a doubt; its sort is unchecked against measurements. Its energy was slow to settle, probably as electrons drifted into a level that the hole pulls down, so every functional's value may include some or all of that transfer.", "r²SCAN": -1.56, "HSE06": -1.41, "PBEsol": -1.58}], "agreement": {"margin": 0.1, "all methods": {"on_each_member's_sign": {"agree": 4, "disagree": 0}, "on_each_pair's_order": {"agree": 3, "disagree": 0, "too_close_to_tell": 3}}, "HSE06 against r²SCAN": {"on_each_member's_sign": {"agree": 4, "disagree": 0}, "on_each_pair's_order": {"agree": 3, "disagree": 0, "too_close_to_tell": 3}, "mean_difference": 0.142, "mean_absolute_difference_as_percent_of_the_mean_size": 10.9, "mean_absolute_difference_in_changes_between_members_as_percent_of_their_mean_size": 6.9}, "PBEsol against r²SCAN": {"on_each_member's_sign": {"agree": 4, "disagree": 0}, "on_each_pair's_order": {"agree": 3, "disagree": 0, "too_close_to_tell": 3}, "mean_difference": -0.0525, "mean_absolute_difference_as_percent_of_the_mean_size": 4.0, "mean_absolute_difference_in_changes_between_members_as_percent_of_their_mean_size": 9.3}}}, {"quantity": "shift from the substrate's own line, of a surface atom that the species has changed, in eV", "methods_and_checks": ["Plane-wave PAW DFT in VASP 6.6.1, as the difference of total energies with and without a core hole, corrected on a surface for the hole's periodic images. Each functional takes the same structure, which r²SCAN+rVV10 in our DFT code relaxed, mostly from a learned potential's proposal. Each element's binding energies are tied to one measured line, so the functionals' agreement on their size shows little, and it's their changes between members that test them. The runs have a frozen core, and on our test molecules r²SCAN's 2p shifts of Al, Si, P and S were on average 6 to 7% larger than all-electron PySCF's, by up to 0.6 eV, and some metals' were off by as large a share or more. A small shift whose initial- and final-state parts nearly cancel can be off by a larger one. A member with unlike atoms of an element gives the sort that its note names. Unless the quantity names an element, that atom can be of another element from one member to the next, as the one that binds comes first. Outside metals each face has its own zero, its vacuum level, so a change of binding energy between faces includes that of their potentials, and spectra wouldn't show it as it stands. Members can differ in their site and coverage, and their own records have the known errors."], "members": [{"member": "SiH4", "note": "2p3/2 of surface Cu bonded to H and O, and to Si of the species; its own record has a doubt; its sort is unchecked against measurements", "r²SCAN": 0.71, "HSE06": 0.75, "PBEsol": 0.69}, {"member": "SiH2Cl2", "note": "2p3/2 of surface Cu bonded to O, and to Cl of the species; the mean of 1 at 0.34 and 1 at 0.33 in r²SCAN; its own record has a doubt; its sort is unchecked against measurements", "r²SCAN": 0.34, "HSE06": 0.37, "PBEsol": 0.33}, {"member": "SiHCl3", "note": "2p3/2 of surface Cu bonded to O, and to Cl of the species; the mean of 1 at 0.35 and 1 at 0.32 in r²SCAN; its own record has a doubt; its sort is unchecked against measurements", "r²SCAN": 0.33, "HSE06": 0.38, "PBEsol": 0.33}, {"member": "SiCl4", "note": "2p3/2 of surface Cu bonded to O, and to Cl of the species; the mean of 1 at 0.43 and 1 at 0.31 in r²SCAN; its own record has a doubt; its sort is unchecked against measurements", "r²SCAN": 0.37, "HSE06": 0.41, "PBEsol": 0.36}], "agreement": {"margin": 0.1, "all methods": {"on_each_member's_sign": {"agree": 4, "disagree": 0}, "on_each_pair's_order": {"agree": 3, "disagree": 0, "too_close_to_tell": 3}}, "HSE06 against r²SCAN": {"on_each_member's_sign": {"agree": 4, "disagree": 0}, "on_each_pair's_order": {"agree": 3, "disagree": 0, "too_close_to_tell": 3}, "mean_difference": 0.04, "mean_absolute_difference_as_percent_of_the_mean_size": 9.1, "mean_absolute_difference_in_changes_between_members_as_percent_of_their_mean_size": 5.1}, "PBEsol against r²SCAN": {"on_each_member's_sign": {"agree": 4, "disagree": 0}, "on_each_pair's_order": {"agree": 3, "disagree": 0, "too_close_to_tell": 3}, "mean_difference": -0.01, "mean_absolute_difference_as_percent_of_the_mean_size": 2.3, "mean_absolute_difference_in_changes_between_members_as_percent_of_their_mean_size": 5.1}}}, {"quantity": "Cl 2p3/2 binding energy from the clean face's vacuum level, in eV", "methods_and_checks": ["Plane-wave PAW DFT in VASP 6.6.1, as the difference of total energies with and without a core hole, corrected on a surface for the hole's periodic images. Each functional takes the same structure, which r²SCAN+rVV10 in our DFT code relaxed, mostly from a learned potential's proposal. Each element's binding energies are tied to one measured line, so the functionals' agreement on their size shows little, and it's their changes between members that test them. The runs have a frozen core, and on our test molecules r²SCAN's 2p shifts of Al, Si, P and S were on average 6 to 7% larger than all-electron PySCF's, by up to 0.6 eV, and some metals' were off by as large a share or more. A small shift whose initial- and final-state parts nearly cancel can be off by a larger one. A member with unlike atoms of an element gives the sort that its note names. Unless the quantity names an element, that atom can be of another element from one member to the next, as the one that binds comes first. Outside metals each face has its own zero, its vacuum level, so a change of binding energy between faces includes that of their potentials, and spectra wouldn't show it as it stands. Members can differ in their site and coverage, and their own records have the known errors."], "members": [{"member": "SiH2Cl2", "note": "2p3/2 of Cl, bonded to Cu of the surface; its own record has a doubt; its sort is unchecked against measurements", "r²SCAN": 203.35, "HSE06": 203.33, "PBEsol": 203.44}, {"member": "SiHCl3", "note": "2p3/2 of Cl, bonded to Cu of the surface; its own record has a doubt; its sort is unchecked against measurements", "r²SCAN": 203.13, "HSE06": 203.1, "PBEsol": 203.22}, {"member": "SiCl4", "note": "2p3/2 of Cl, bonded to Cu of the surface; its own record has a doubt; its sort is unchecked against measurements", "r²SCAN": 203.09, "HSE06": 203.05, "PBEsol": 203.17}], "agreement": {"margin": 0.1, "all methods": {"on_each_member's_sign": {"agree": 3, "disagree": 0}, "on_each_pair's_order": {"agree": 2, "disagree": 0, "too_close_to_tell": 1}}, "HSE06 against r²SCAN": {"on_each_member's_sign": {"agree": 3, "disagree": 0}, "on_each_pair's_order": {"agree": 2, "disagree": 0, "too_close_to_tell": 1}, "mean_difference": -0.03, "mean_absolute_difference_as_percent_of_the_mean_size": 0.0, "mean_absolute_difference_in_changes_between_members_as_percent_of_their_mean_size": 7.7}, "PBEsol against r²SCAN": {"on_each_member's_sign": {"agree": 3, "disagree": 0}, "on_each_pair's_order": {"agree": 2, "disagree": 0, "too_close_to_tell": 1}, "mean_difference": 0.0867, "mean_absolute_difference_as_percent_of_the_mean_size": 0.0, "mean_absolute_difference_in_changes_between_members_as_percent_of_their_mean_size": 3.8}}}]}